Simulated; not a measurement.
{"formula": "Fe3(PO4)2(OH)2", "space_group": "P2_1/c", "property": "infrared spectrum", "method": {"name": "r²SCAN+U (U = 2.5 eV on Fe), from the harmonic vibrations at Γ and the Born charges, with those charges from Berry phases, and with the electronic permittivity in HSE06", "program": "dft", "known_error": "In our tests of r²SCAN on 200 measured infrared and Raman lines of 41 crystals, half of the frequencies were within 1.6% and nine in ten within 7%, soft ones worst, but no intensity was compared with a measurement; none of those tests was on a magnet."}, "notes": ["In our tests HSE06's electronic permittivity was 5% below the measured one in MnO, and 7 to 25% below PBEsol+U's in four oxides.", "By symmetry, the optical modes are 24Ag + 24Bg, seen in Raman spectra alone; and 26Au + 25Bu, seen in infrared spectra alone.", "Only a few kinds of bond are examined in naming a mode's motion, so it may also stretch others.", "The lines are at their harmonic, transverse frequencies. Stability away from Γ wasn't calculated. Intensities are areas, averaged over directions and for a mole of the formula as it's written. A relative one has the largest as 100, and is null where symmetry forbids the line. Brackets give the direction of the field that is absorbed. Only the main shares of the kinetic energy are given.", "Harmonic stretches of bonds to H lie several per cent above the real ones.", "The remaining notes are on the crystal's structure and ground state.", "In our tests on oxides, the gap in r²SCAN with a U missed measured ones by 0.5 eV on average, and was about as often too wide as too narrow.", "r²SCAN+U can choose the wrong magnetic order, or give one to a crystal that really has none."], "caution": "Some of these results are doubtful; see the notes after them.", "values": {"infrared_active_lines": 51, "strongest_line_cm-1": 1001, "its_intensity_km_per_mol": 1959, "total_intensity_km_per_mol": 17119, "highest_polar_longitudinal_frequency_cm-1": 3490, "lines": [{"frequency_cm-1": 66, "symmetry": "Bg", "relative_intensity": null, "raman_active": true, "kinetic_energy": "O 93%", "motion": "turns PO₄ groups"}, {"frequency_cm-1": 90, "symmetry": "Ag", "relative_intensity": null, "raman_active": true, "kinetic_energy": "O 73%, Fe 18%"}, {"frequency_cm-1": 102, "symmetry": "Au (∥ b)", "relative_intensity": 0, "raman_active": false, "kinetic_energy": "O 47%, Fe 47%"}, {"frequency_cm-1": 108, "symmetry": "Bu (⊥ b)", "relative_intensity": 0, "raman_active": false, "kinetic_energy": "O 66%, Fe 32%", "motion": "turns PO₄ groups"}, {"frequency_cm-1": 120, "symmetry": "Au (∥ b)", "relative_intensity": 0, "raman_active": false, "kinetic_energy": "O 50%, Fe 43%"}, {"frequency_cm-1": 124, "symmetry": "Ag", "relative_intensity": null, "raman_active": true, "kinetic_energy": "Fe 50%, O 44%"}, {"frequency_cm-1": 134, "symmetry": "Ag", "relative_intensity": null, "raman_active": true, "kinetic_energy": "O 61%, Fe 28%"}, {"frequency_cm-1": 137, "symmetry": "Au (∥ b)", "relative_intensity": 0, "raman_active": false, "kinetic_energy": "Fe 56%, O 31%"}, {"frequency_cm-1": 141, "symmetry": "Bu (⊥ b)", "relative_intensity": 0, "raman_active": false, "kinetic_energy": "Fe 80%"}, {"frequency_cm-1": 147, "symmetry": "Ag", "relative_intensity": null, "raman_active": true, "kinetic_energy": "Fe 59%, O 27%"}, {"frequency_cm-1": 165, "symmetry": "Bg", "relative_intensity": null, "raman_active": true, "kinetic_energy": "Fe 50%, O 34%"}, {"frequency_cm-1": 169, "symmetry": "Bu (⊥ b)", "relative_intensity": 3, "raman_active": false, "kinetic_energy": "Fe 73%, O 25%"}, {"frequency_cm-1": 177, "symmetry": "Bg", "relative_intensity": null, "raman_active": true, "kinetic_energy": "O 70%, P 17%", "motion": "shifts PO₄ groups"}, {"frequency_cm-1": 181, "symmetry": "Au (∥ b)", "relative_intensity": 1, "raman_active": false, "kinetic_energy": "O 48%, Fe 46%"}, {"frequency_cm-1": 183, "symmetry": "Bu (⊥ b)", "relative_intensity": 13, "raman_active": false, "kinetic_energy": "Fe 58%, O 33%"}, {"frequency_cm-1": 190, "symmetry": "Ag", "relative_intensity": null, "raman_active": true, "kinetic_energy": "O 68%, Fe 22%"}, {"frequency_cm-1": 194, "symmetry": "Bg", "relative_intensity": null, "raman_active": true, "kinetic_energy": "O 73%, Fe 19%"}, {"frequency_cm-1": 194, "symmetry": "Au (∥ b)", "relative_intensity": 0, "raman_active": false, "kinetic_energy": "Fe 50%, O 42%"}, {"frequency_cm-1": 201, "symmetry": "Bu (⊥ b)", "relative_intensity": 0, "raman_active": false, "kinetic_energy": "Fe 57%, O 36%"}, {"frequency_cm-1": 212, "symmetry": "Ag", "relative_intensity": null, "raman_active": true, "kinetic_energy": "O 54%, Fe 38%"}, {"frequency_cm-1": 213, "symmetry": "Bg", "relative_intensity": null, "raman_active": true, "kinetic_energy": "Fe 50%, O 45%"}, {"frequency_cm-1": 220, "symmetry": "Bu (⊥ b)", "relative_intensity": 0, "raman_active": false, "kinetic_energy": "O 78%, Fe 20%", "motion": "turns PO₄ groups"}, {"frequency_cm-1": 224, "symmetry": "Au (∥ b)", "relative_intensity": 0, "raman_active": false, "kinetic_energy": "O 76%, Fe 17%"}, {"frequency_cm-1": 230, "symmetry": "Au (∥ b)", "relative_intensity": 7, "raman_active": false, "kinetic_energy": "Fe 54%, O 42%"}, {"frequency_cm-1": 240, "symmetry": "Bg", "relative_intensity": null, "raman_active": true, "kinetic_energy": "O 76%, Fe 22%", "motion": "turns PO₄ groups"}, {"frequency_cm-1": 247, "symmetry": "Ag", "relative_intensity": null, "raman_active": true, "kinetic_energy": "O 82%"}, {"frequency_cm-1": 248, "symmetry": "Bg", "relative_intensity": null, "raman_active": true, "kinetic_energy": "O 56%, Fe 29%"}, {"frequency_cm-1": 264, "symmetry": "Au (∥ b)", "relative_intensity": 6, "raman_active": false, "kinetic_energy": "Fe 62%, O 36%"}, {"frequency_cm-1": 265, "symmetry": "Bu (⊥ b)", "relative_intensity": 26, "raman_active": false, "kinetic_energy": "Fe 61%, O 36%", "motion": "stretches Fe–O"}, {"frequency_cm-1": 273, "symmetry": "Bg", "relative_intensity": null, "raman_active": true, "kinetic_energy": "O 71%, Fe 20%"}, {"frequency_cm-1": 279, "symmetry": "Bu (⊥ b)", "relative_intensity": 10, "raman_active": false, "kinetic_energy": "O 57%, Fe 25%, P 18%", "motion": "shifts PO₄ groups"}, {"frequency_cm-1": 288, "symmetry": "Au (∥ b)", "relative_intensity": 0, "raman_active": false, "kinetic_energy": "O 58%, Fe 30%"}, {"frequency_cm-1": 293, "symmetry": "Ag", "relative_intensity": null, "raman_active": true, "kinetic_energy": "O 65%, Fe 22%"}, {"frequency_cm-1": 297, "symmetry": "Ag", "relative_intensity": null, "raman_active": true, "kinetic_energy": "O 86%", "motion": "shifts OH groups"}, {"frequency_cm-1": 304, "symmetry": "Bu (⊥ b)", "relative_intensity": 16, "raman_active": false, "kinetic_energy": "O 82%", "motion": "shifts OH groups"}, {"frequency_cm-1": 306, "symmetry": "Au (∥ b)", "relative_intensity": 13, "raman_active": false, "kinetic_energy": "O 68%, Fe 23%", "motion": "stretches Fe–O"}, {"frequency_cm-1": 315, "symmetry": "Bg", "relative_intensity": null, "raman_active": true, "kinetic_energy": "O 60%, P 21%, Fe 19%"}, {"frequency_cm-1": 321, "symmetry": "Bu (⊥ b)", "relative_intensity": 15, "raman_active": false, "kinetic_energy": "O 62%, Fe 31%"}, {"frequency_cm-1": 329, "symmetry": "Au (∥ b)", "relative_intensity": 27, "raman_active": false, "kinetic_energy": "O 48%, Fe 43%", "motion": "stretches Fe–O"}, {"frequency_cm-1": 339, "symmetry": "Bg", "relative_intensity": null, "raman_active": true, "kinetic_energy": "O 86%", "motion": "bends PO₄ groups"}, {"frequency_cm-1": 347, "symmetry": "Bu (⊥ b)", "relative_intensity": 25, "raman_active": false, "kinetic_energy": "O 81%, Fe 16%", "motion": "stretches Fe–O"}, {"frequency_cm-1": 351, "symmetry": "Ag", "relative_intensity": null, "raman_active": true, "kinetic_energy": "O 65%, Fe 32%", "motion": "stretches Fe–O"}, {"frequency_cm-1": 352, "symmetry": "Bu (⊥ b)", "relative_intensity": 13, "raman_active": false, "kinetic_energy": "O 88%", "motion": "bends PO₄ groups"}, {"frequency_cm-1": 356, "symmetry": "Au (∥ b)", "relative_intensity": 1, "raman_active": false, "kinetic_energy": "O 76%, Fe 21%", "motion": "stretches Fe–O"}, {"frequency_cm-1": 373, "symmetry": "Ag", "relative_intensity": null, "raman_active": true, "kinetic_energy": "O 92%"}, {"frequency_cm-1": 380, "symmetry": "Ag", "relative_intensity": null, "raman_active": true, "kinetic_energy": "O 92%", "motion": "bends PO₄ groups"}, {"frequency_cm-1": 381, "symmetry": "Bg", "relative_intensity": null, "raman_active": true, "kinetic_energy": "O 71%, Fe 25%"}, {"frequency_cm-1": 385, "symmetry": "Au (∥ b)", "relative_intensity": 4, "raman_active": false, "kinetic_energy": "O 87%", "motion": "bends PO₄ groups"}, {"frequency_cm-1": 393, "symmetry": "Bu (⊥ b)", "relative_intensity": 2, "raman_active": false, "kinetic_energy": "O 86%", "motion": "shifts OH groups"}, {"frequency_cm-1": 397, "symmetry": "Bg", "relative_intensity": null, "raman_active": true, "kinetic_energy": "O 74%, Fe 20%", "motion": "shifts OH groups"}, {"frequency_cm-1": 433, "symmetry": "Au (∥ b)", "relative_intensity": 5, "raman_active": false, "kinetic_energy": "O 65%, Fe 31%"}, {"frequency_cm-1": 438, "symmetry": "Ag", "relative_intensity": null, "raman_active": true, "kinetic_energy": "O 93%", "motion": "stretches Fe–O"}, {"frequency_cm-1": 461, "symmetry": "Bu (⊥ b)", "relative_intensity": 33, "raman_active": false, "kinetic_energy": "O 86%", "motion": "shifts OH groups"}, {"frequency_cm-1": 462, "symmetry": "Ag", "relative_intensity": null, "raman_active": true, "kinetic_energy": "O 94%", "motion": "stretches Fe–O"}, {"frequency_cm-1": 468, "symmetry": "Bg", "relative_intensity": null, "raman_active": true, "kinetic_energy": "O 92%", "motion": "shifts OH groups"}, {"frequency_cm-1": 473, "symmetry": "Au (∥ b)", "relative_intensity": 0, "raman_active": false, "kinetic_energy": "O 89%", "motion": "shifts OH groups"}, {"frequency_cm-1": 488, "symmetry": "Au (∥ b)", "relative_intensity": 3, "raman_active": false, "kinetic_energy": "O 92%", "motion": "bends PO₄ groups"}, {"frequency_cm-1": 503, "symmetry": "Bg", "relative_intensity": null, "raman_active": true, "kinetic_energy": "O 87%", "motion": "bends PO₄ groups"}, {"frequency_cm-1": 504, "symmetry": "Bu (⊥ b)", "relative_intensity": 0, "raman_active": false, "kinetic_energy": "O 88%", "motion": "bends PO₄ groups"}, {"frequency_cm-1": 536, "symmetry": "Au (∥ b)", "relative_intensity": 0, "raman_active": false, "kinetic_energy": "O 66%, P 31%", "motion": "bends PO₄ groups"}, {"frequency_cm-1": 552, "symmetry": "Bu (⊥ b)", "relative_intensity": 5, "raman_active": false, "kinetic_energy": "O 62%, P 31%", "motion": "bends PO₄ groups"}, {"frequency_cm-1": 562, "symmetry": "Ag", "relative_intensity": null, "raman_active": true, "kinetic_energy": "O 63%, P 30%", "motion": "bends PO₄ groups"}, {"frequency_cm-1": 566, "symmetry": "Bg", "relative_intensity": null, "raman_active": true, "kinetic_energy": "O 68%, P 32%", "motion": "bends PO₄ groups"}, {"frequency_cm-1": 588, "symmetry": "Ag", "relative_intensity": null, "raman_active": true, "kinetic_energy": "O 69%, P 26%", "motion": "bends PO₄ groups"}, {"frequency_cm-1": 589, "symmetry": "Bg", "relative_intensity": null, "raman_active": true, "kinetic_energy": "O 68%, P 28%", "motion": "bends PO₄ groups"}, {"frequency_cm-1": 593, "symmetry": "Au (∥ b)", "relative_intensity": 0, "raman_active": false, "kinetic_energy": "O 66%, P 28%", "motion": "bends PO₄ groups"}, {"frequency_cm-1": 594, "symmetry": "Bu (⊥ b)", "relative_intensity": 22, "raman_active": false, "kinetic_energy": "O 63%, P 29%", "motion": "bends PO₄ groups"}, {"frequency_cm-1": 596, "symmetry": "Bu (⊥ b)", "relative_intensity": 0, "raman_active": false, "kinetic_energy": "O 66%, P 29%", "motion": "bends PO₄ groups"}, {"frequency_cm-1": 600, "symmetry": "Au (∥ b)", "relative_intensity": 10, "raman_active": false, "kinetic_energy": "O 63%, P 30%", "motion": "bends PO₄ groups"}, {"frequency_cm-1": 604, "symmetry": "Bg", "relative_intensity": null, "raman_active": true, "kinetic_energy": "O 66%, P 28%", "motion": "bends PO₄ groups"}, {"frequency_cm-1": 605, "symmetry": "Ag", "relative_intensity": null, "raman_active": true, "kinetic_energy": "O 67%, P 29%", "motion": "bends PO₄ groups"}, {"frequency_cm-1": 784, "symmetry": "Ag", "relative_intensity": null, "raman_active": true, "kinetic_energy": "H 85%", "motion": "turns OH groups"}, {"frequency_cm-1": 787, "symmetry": "Bg", "relative_intensity": null, "raman_active": true, "kinetic_energy": "H 85%", "motion": "turns OH groups"}, {"frequency_cm-1": 799, "symmetry": "Au (∥ b)", "relative_intensity": 20, "raman_active": false, "kinetic_energy": "H 84%", "motion": "turns OH groups"}, {"frequency_cm-1": 821, "symmetry": "Bu (⊥ b)", "relative_intensity": 32, "raman_active": false, "kinetic_energy": "H 82%, O 17%", "motion": "turns OH groups"}, {"frequency_cm-1": 962, "symmetry": "Ag", "relative_intensity": null, "raman_active": true, "kinetic_energy": "O 60%, P 39%", "motion": "stretches P–O antisymmetrically"}, {"frequency_cm-1": 971, "symmetry": "Au (∥ b)", "relative_intensity": 49, "raman_active": false, "kinetic_energy": "O 60%, P 38%", "motion": "stretches P–O antisymmetrically"}, {"frequency_cm-1": 981, "symmetry": "Bg", "relative_intensity": null, "raman_active": true, "kinetic_energy": "O 78%, P 20%", "motion": "stretches P–O"}, {"frequency_cm-1": 987, "symmetry": "Bu (⊥ b)", "relative_intensity": 61, "raman_active": false, "kinetic_energy": "O 73%, P 17%", "motion": "stretches P–O"}, {"frequency_cm-1": 1001, "symmetry": "Au (∥ b)", "relative_intensity": 7, "raman_active": false, "kinetic_energy": "O 87%", "motion": "stretches P–O"}, {"frequency_cm-1": 1001, "symmetry": "Bu (⊥ b)", "relative_intensity": 100, "raman_active": false, "kinetic_energy": "O 67%, P 30%", "motion": "stretches P–O antisymmetrically"}, {"frequency_cm-1": 1010, "symmetry": "Ag", "relative_intensity": null, "raman_active": true, "kinetic_energy": "O 90%", "motion": "stretches P–O"}, {"frequency_cm-1": 1023, "symmetry": "Ag", "relative_intensity": null, "raman_active": true, "kinetic_energy": "O 61%, P 38%", "motion": "stretches P–O antisymmetrically"}, {"frequency_cm-1": 1025, "symmetry": "Bg", "relative_intensity": null, "raman_active": true, "kinetic_energy": "O 70%, P 24%", "motion": "stretches P–O"}, {"frequency_cm-1": 1036, "symmetry": "Bu (⊥ b)", "relative_intensity": 80, "raman_active": false, "kinetic_energy": "O 72%, P 24%", "motion": "stretches P–O"}, {"frequency_cm-1": 1040, "symmetry": "Bg", "relative_intensity": null, "raman_active": true, "kinetic_energy": "O 65%, P 34%", "motion": "stretches P–O antisymmetrically"}, {"frequency_cm-1": 1040, "symmetry": "Au (∥ b)", "relative_intensity": 85, "raman_active": false, "kinetic_energy": "O 58%, P 38%", "motion": "stretches P–O antisymmetrically"}, {"frequency_cm-1": 1065, "symmetry": "Au (∥ b)", "relative_intensity": 0, "raman_active": false, "kinetic_energy": "H 59%, O 33%", "motion": "turns OH groups"}, {"frequency_cm-1": 1072, "symmetry": "Ag", "relative_intensity": null, "raman_active": true, "kinetic_energy": "O 59%, P 30%", "motion": "stretches P–O antisymmetrically"}, {"frequency_cm-1": 1077, "symmetry": "Bu (⊥ b)", "relative_intensity": 17, "raman_active": false, "kinetic_energy": "H 80%", "motion": "turns OH groups"}, {"frequency_cm-1": 1081, "symmetry": "Bg", "relative_intensity": null, "raman_active": true, "kinetic_energy": "H 53%, O 33%"}, {"frequency_cm-1": 1100, "symmetry": "Ag", "relative_intensity": null, "raman_active": true, "kinetic_energy": "H 82%", "motion": "turns OH groups"}, {"frequency_cm-1": 1114, "symmetry": "Au (∥ b)", "relative_intensity": 0, "raman_active": false, "kinetic_energy": "O 48%, H 27%, P 25%", "motion": "stretches P–O antisymmetrically"}, {"frequency_cm-1": 1121, "symmetry": "Bu (⊥ b)", "relative_intensity": 30, "raman_active": false, "kinetic_energy": "O 61%, P 35%", "motion": "stretches P–O antisymmetrically"}, {"frequency_cm-1": 1138, "symmetry": "Bg", "relative_intensity": null, "raman_active": true, "kinetic_energy": "O 41%, H 37%, P 22%", "motion": "stretches P–O antisymmetrically"}, {"frequency_cm-1": 3462, "symmetry": "Ag", "relative_intensity": null, "raman_active": true, "kinetic_energy": "H 94%", "motion": "stretches O–H"}, {"frequency_cm-1": 3463, "symmetry": "Bg", "relative_intensity": null, "raman_active": true, "kinetic_energy": "H 94%", "motion": "stretches O–H"}, {"frequency_cm-1": 3464, "symmetry": "Au (∥ b)", "relative_intensity": 33, "raman_active": false, "kinetic_energy": "H 94%", "motion": "stretches O–H"}, {"frequency_cm-1": 3470, "symmetry": "Bu (⊥ b)", "relative_intensity": 94, "raman_active": false, "kinetic_energy": "H 94%", "motion": "stretches O–H"}]}, "structure": {"cell": {"a": 7.226, "b": 7.6, "c": 7.52, "beta": 119.88}, "sites": [["Fe", "2a", 0, 0, 0], ["Fe", "4e", 0.2675, 0.2312, 0.4907], ["H", "4e", 0.3943, 0.0633, 0.2966], ["P", "4e", 0.2467, 0.6091, 0.2417], ["O", "4e", 0.0518, 0.7258, 0.1053], ["O", "4e", 0.1804, 0.0185, 0.8606], ["O", "4e", 0.2641, 0.1348, 0.2377], ["O", "4e", 0.3179, 0.5008, 0.1145], ["O", "4e", 0.4301, 0.7264, 0.3885]], "relaxed_in": "r²SCAN+U (U = 2.5 eV on Fe)", "starting_structure": "a measured one from the Crystallography Open Database"}, "ground_state": {"method": "r²SCAN+U", "program": "dft", "energy_above_hull_meV_per_atom": 0, "magnetic_order": "antiferromagnetic"}, "notes_on_the_results": {"notes": ["The second strongest line, at 3470 cm⁻¹, is 94% as strong as the strongest, so a small error could make them change places.", "The Born charges, as means over directions and each element's atoms, are 3.31 for Fe, 0.58 for H, 4.28 for P and −1.97 for O. A line's dipole needn't follow from the mean Born charges, since their principal values run from 1.45 to 4.32 for Fe, from 0.30 to 1.10 for H and from −3.83 to −1.07 for O."]}, "run_times": {"this_property": ["r²SCAN+U finite-difference Γ-point phonons with their ground state (34 atoms, 60 k-points, spin-polarised): 52 min on 16 vCPUs (AMD EPYC).", "r²SCAN+U single point with Berry-phase polarisation, 52 runs (34 atoms, 5×5×5 k-mesh, spin-polarised): 55 s to 4.1 min each on 16 vCPUs, summing to 1.8 h.", "HSE06 single point (34 atoms, 3×3×3 k-mesh, spin-polarised): 20 min on 16 vCPUs (Intel Xeon).", "HSE06 DFPT permittivity and Born charges with their ground state (34 atoms, 3×3×3 k-mesh, further k-points of its own for the field's response, spin-polarised): 21 min on 32 vCPUs (Intel Xeon).", "Together these used 59 vCPU-hours."]}}